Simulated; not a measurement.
{"material": "amorphous Si₀.₉Al₀.₁O₀.₄₃N₁.₀₁ on GaN", "family": "amorphous insulators on GaN and silicon carbide", "design": {"channel": "GaN", "host": "Si", "guest": "Al", "share": 0.1, "nitrogen": 0.7}, "what": "one periodic stack of amorphous Si₀.₉Al₀.₁O₀.₄₃N₁.₀₁ and GaN(0001), with two interfaces", "formula": "Al6Ga120H18N182O27Si51", "method": "Quenched from the melt with the learned potential PET-MAD, and partly relaxed in r²SCAN with the channel's inner planes held. The barriers use this stack's line-up, HSE06 edges for the channel, and dielectric-dependent PBE0 edges for the vibrating glass. The channel is two mirrored halves, whose backs are capped with hydrogen and face each other across a gap.", "check_against_measurements": {"summary": "Barriers for holes were compared with 18 photoemission values from three groups, mostly of simple oxides on GaN. A change of insulator within one group's values was 0.63 eV off, against 1.03 eV for predicting no change, but among the metal oxides alone it was hardly better than predicting no change. Barriers for electrons failed the same check (1.6 eV off, no better than no change), and oxynitrides, the interface's own dipole and the other properties are unchecked.", "properties": {"barrier for holes": {"bar": "missed, with an error in a change of 0.63 eV, where 0.5 was allowed and predicting no change gives 1.03", "least_change_taken_as_resolved": "0.65 eV"}}, "failed": {"barrier for electrons": "an error in a change of 1.63 eV, against a bar of 0.50 and 1.60 for predicting no change"}}, "known_limit": "Against 12 measured cases on GaN and SiC, ten of this method's conduction edges were within about 0.8 eV, as often high as low. MgO's was about 3 eV too low, and that of an oxide of Al and Ti 1.5 eV too high. So a change in the barrier for electrons between insulators was no better than predicting none.", "caveats": ["By our own rule, a cell is partly crystallised if its cations' strongest Bragg peak is over half a perfect crystal's. Glassy ones have 0.15 to 0.4 of it, and some lie between.", "The hybrid's gaps of these glasses can miss those of real films by about 2 eV either way. Silica's is 9.9 eV against a measured 8.9 (Afanas'ev and Stesmans, 2000), and MgO's barriers on GaN are 2.3 eV for holes and 0.1 for electrons, against a measured 1.2 and 2.8 (Supardan and colleagues, 2019)."], "against_photoemission": "This very pair wasn't compared. In the check's Si₃N₄ on GaN, the barrier for holes is 0.53 eV above one group's measured value. Nitrogen moves the valence edge, and this design may miss by another amount.", "quench_ps": 13.8, "partly_crystallised": false, "strongest_bragg_peak_of_the_cations": 0.213, "barriers_ev": {"electrons": 2.247, "holes": 0.129}, "r2scan_gap_at_one_k_point_ev": 0.037, "largest_force_left_ev_angstrom": 0.079, "structure_from_learned_potential": {"lattice_angstrom": [[9.567, 5.524, 0.0], [-9.567, 5.524, 0.0], [0.0, 0.0, 47.075]], "sites_fractional": [["Ga", 0.0031, 0.5114, 0.5958], ["Ga", 0.1813, 0.8428, 0.5921], ["Ga", 0.0109, 0.0066, 0.5982], ["Ga", 0.1717, 0.35, 0.5998], ["Ga", 0.347, 0.6802, 0.5971], ["Ga", 0.3366, 0.161, 0.5962], ["Ga", 0.504, 0.4975, 0.5899], ["Ga", 0.6715, 0.834, 0.5938], ["Ga", 0.5147, 0.0055, 0.5926], ["Ga", 0.6856, 0.332, 0.6017], ["Ga", 0.841, 0.6766, 0.5962], ["Ga", 0.8439, 0.1644, 0.5988], ["N", 0.1774, 0.6732, 0.5815], ["N", 0.3462, 0.0041, 0.5793], ["N", 0.1742, 0.1787, 0.5847], ["N", 0.3407, 0.5065, 0.5831], ["N", 0.5054, 0.8362, 0.5795], ["N", 0.5089, 0.3302, 0.5853], ["N", 0.67, 0.665, 0.5814], ["N", 0.8446, 0.0, 0.5822], ["N", 0.6843, 0.1742, 0.5818], ["N", 0.834, 0.5065, 0.5831], ["N", 0.0127, 0.8423, 0.5828], ["N", 0.002, 0.3389, 0.5836], ["Ga", 0.1682, 0.6669, 0.5404], ["Ga", 0.3351, 0.0004, 0.5391], ["Ga", 0.1672, 0.1688, 0.5422], ["Ga", 0.3321, 0.5005, 0.5409], ["Ga", 0.4995, 0.8331, 0.5396], ["Ga", 0.5019, 0.3308, 0.5414], ["Ga", 0.6681, 0.6678, 0.5398], ["Ga", 0.8353, 0.0013, 0.5411], ["Ga", 0.6703, 0.1689, 0.541], ["Ga", 0.8325, 0.4999, 0.5416], ["Ga", 0.0013, 0.8351, 0.5408], ["Ga", 0.9992, 0.333, 0.5419], ["N", 0.0, 0.5, 0.5273], ["N", 0.1667, 0.8333, 0.5273], ["N", 0.0, 0.0, 0.5273], ["N", 0.1667, 0.3333, 0.5273], ["N", 0.3333, 0.6667, 0.5273], ["N", 0.3333, 0.1667, 0.5273], ["N", 0.5, 0.5, 0.5273], ["N", 0.6667, 0.8333, 0.5273], ["N", 0.5, 0.0, 0.5273], ["N", 0.6667, 0.3333, 0.5273], ["N", 0.8333, 0.6667, 0.5273], ["N", 0.8333, 0.1667, 0.5273], ["Ga", 0.0, 0.5, 0.4857], ["Ga", 0.1667, 0.8333, 0.4857], ["Ga", 0.0, 0.0, 0.4857], ["Ga", 0.1667, 0.3333, 0.4857], ["Ga", 0.3333, 0.6667, 0.4857], ["Ga", 0.3333, 0.1667, 0.4857], ["Ga", 0.5, 0.5, 0.4857], ["Ga", 0.6667, 0.8333, 0.4857], ["Ga", 0.5, 0.0, 0.4857], ["Ga", 0.6667, 0.3333, 0.4857], ["Ga", 0.8333, 0.6667, 0.4857], ["Ga", 0.8333, 0.1667, 0.4857], ["N", 0.1667, 0.6667, 0.4721], ["N", 0.3333, 1.0, 0.4721], ["N", 0.1667, 0.1667, 0.4721], ["N", 0.3333, 0.5, 0.4721], ["N", 0.5, 0.8333, 0.4721], ["N", 0.5, 0.3333, 0.4721], ["N", 0.6667, 0.6667, 0.4721], ["N", 0.8333, 1.0, 0.4721], ["N", 0.6667, 0.1667, 0.4721], ["N", 0.8333, 0.5, 0.4721], ["N", 0.0, 0.8333, 0.4721], ["N", 1.0, 0.3333, 0.4721], ["Ga", 0.1667, 0.6667, 0.4305], ["Ga", 0.3333, 1.0, 0.4305], ["Ga", 0.1667, 0.1667, 0.4305], ["Ga", 0.3333, 0.5, 0.4305], ["Ga", 0.5, 0.8333, 0.4305], ["Ga", 0.5, 0.3333, 0.4305], ["Ga", 0.6667, 0.6667, 0.4305], ["Ga", 0.8333, 1.0, 0.4305], ["Ga", 0.6667, 0.1667, 0.4305], ["Ga", 0.8333, 0.5, 0.4305], ["Ga", 0.0, 0.8333, 0.4305], ["Ga", 1.0, 0.3333, 0.4305], ["N", 0.0, 0.5, 0.4169], ["N", 0.1667, 0.8333, 0.4169], ["N", 0.0, 0.0, 0.4169], ["N", 0.1667, 0.3333, 0.4169], ["N", 0.3333, 0.6667, 0.4169], ["N", 0.3333, 0.1667, 0.4169], ["N", 0.5, 0.5, 0.4169], ["N", 0.6667, 0.8333, 0.4169], ["N", 0.5, 0.0, 0.4169], ["N", 0.6667, 0.3333, 0.4169], ["N", 0.8333, 0.6667, 0.4169], ["N", 0.8333, 0.1667, 0.4169], ["Ga", 0.0, 0.5, 0.3753], ["Ga", 0.1667, 0.8333, 0.3753], ["Ga", 0.0, 0.0, 0.3753], ["Ga", 0.1667, 0.3333, 0.3753], ["Ga", 0.3333, 0.6667, 0.3753], ["Ga", 0.3333, 0.1667, 0.3753], ["Ga", 0.5, 0.5, 0.3753], ["Ga", 0.6667, 0.8333, 0.3753], ["Ga", 0.5, 0.0, 0.3753], ["Ga", 0.6667, 0.3333, 0.3753], ["Ga", 0.8333, 0.6667, 0.3753], ["Ga", 0.8333, 0.1667, 0.3753], ["N", 0.1667, 0.6667, 0.3617], ["N", 0.3333, 1.0, 0.3617], ["N", 0.1667, 0.1667, 0.3617], ["N", 0.3333, 0.5, 0.3617], ["N", 0.5, 0.8333, 0.3617], ["N", 0.5, 0.3333, 0.3617], ["N", 0.6667, 0.6667, 0.3617], ["N", 0.8333, 1.0, 0.3617], ["N", 0.6667, 0.1667, 0.3617], ["N", 0.8333, 0.5, 0.3617], ["N", 0.0, 0.8333, 0.3617], ["N", 1.0, 0.3333, 0.3617], ["H", 0.3333, 1.0, 0.3401], ["H", 0.1667, 0.1667, 0.3401], ["H", 0.3333, 0.5, 0.3401], ["H", 0.5, 0.8333, 0.3401], ["H", 0.6667, 0.6667, 0.3401], ["H", 0.6667, 0.1667, 0.3401], ["H", 0.8333, 0.5, 0.3401], ["H", 0.0, 0.8333, 0.3401], ["H", 1.0, 0.3333, 0.3401], ["Ga", 0.991, 0.4978, 0.9982], ["Ga", 0.162, 0.8356, 0.996], ["Ga", 0.9897, 0.9879, 0.0019], ["Ga", 0.157, 0.3352, 0.9988], ["Ga", 0.3303, 0.6693, 0.0012], ["Ga", 0.334, 0.1789, 0.0009], ["Ga", 0.4819, 0.4808, 0.0001], ["Ga", 0.6543, 0.8219, 0.0045], ["Ga", 0.5011, 0.0025, 0.9994], ["Ga", 0.6651, 0.3264, 0.0011], ["Ga", 0.8307, 0.6569, 0.0045], ["Ga", 0.8307, 0.15, 0.0022], ["N", 0.1586, 0.6674, 0.0117], ["N", 0.3308, 0.0039, 0.0101], ["N", 0.1576, 0.1638, 0.0113], ["N", 0.3262, 0.4972, 0.0136], ["N", 0.4946, 0.8345, 0.0152], ["N", 0.5021, 0.3305, 0.0158], ["N", 0.6551, 0.6521, 0.012], ["N", 0.8256, 0.9841, 0.0164], ["N", 0.6679, 0.1613, 0.0139], ["N", 0.8275, 0.4877, 0.0155], ["N", 0.0004, 0.8304, 0.015], ["N", 0.9915, 0.3292, 0.0133], ["Ga", 0.1644, 0.6668, 0.0542], ["Ga", 0.3327, 0.9998, 0.0542], ["Ga", 0.1655, 0.1669, 0.0549], ["Ga", 0.3325, 0.4998, 0.0553], ["Ga", 0.4988, 0.834, 0.0563], ["Ga", 0.5012, 0.3334, 0.0564], ["Ga", 0.6648, 0.664, 0.0555], ["Ga", 0.833, 0.9988, 0.057], ["Ga", 0.6668, 0.1661, 0.0555], ["Ga", 0.8332, 0.4971, 0.0562], ["Ga", 0.0017, 0.8337, 0.0559], ["Ga", 0.9994, 0.3337, 0.0549], ["N", 0.0, 0.5, 0.0688], ["N", 0.1667, 0.8333, 0.0688], ["N", 0.0, 0.0, 0.0688], ["N", 0.1667, 0.3333, 0.0688], ["N", 0.3333, 0.6667, 0.0688], ["N", 0.3333, 0.1667, 0.0688], ["N", 0.5, 0.5, 0.0688], ["N", 0.6667, 0.8333, 0.0688], ["N", 0.5, 0.0, 0.0688], ["N", 0.6667, 0.3333, 0.0688], ["N", 0.8333, 0.6667, 0.0688], ["N", 0.8333, 0.1667, 0.0688], ["Ga", 0.0, 0.5, 0.1103], ["Ga", 0.1667, 0.8333, 0.1103], ["Ga", 0.0, 0.0, 0.1103], ["Ga", 0.1667, 0.3333, 0.1103], ["Ga", 0.3333, 0.6667, 0.1103], ["Ga", 0.3333, 0.1667, 0.1103], ["Ga", 0.5, 0.5, 0.1103], ["Ga", 0.6667, 0.8333, 0.1103], ["Ga", 0.5, 0.0, 0.1103], ["Ga", 0.6667, 0.3333, 0.1103], ["Ga", 0.8333, 0.6667, 0.1103], ["Ga", 0.8333, 0.1667, 0.1103], ["N", 0.1667, 0.6667, 0.1239], ["N", 0.3333, 1.0, 0.1239], ["N", 0.1667, 0.1667, 0.1239], ["N", 0.3333, 0.5, 0.1239], ["N", 0.5, 0.8333, 0.1239], ["N", 0.5, 0.3333, 0.1239], ["N", 0.6667, 0.6667, 0.1239], ["N", 0.8333, 1.0, 0.1239], ["N", 0.6667, 0.1667, 0.1239], ["N", 0.8333, 0.5, 0.1239], ["N", 0.0, 0.8333, 0.1239], ["N", 1.0, 0.3333, 0.1239], ["Ga", 0.1667, 0.6667, 0.1655], ["Ga", 0.3333, 1.0, 0.1655], ["Ga", 0.1667, 0.1667, 0.1655], ["Ga", 0.3333, 0.5, 0.1655], ["Ga", 0.5, 0.8333, 0.1655], ["Ga", 0.5, 0.3333, 0.1655], ["Ga", 0.6667, 0.6667, 0.1655], ["Ga", 0.8333, 1.0, 0.1655], ["Ga", 0.6667, 0.1667, 0.1655], ["Ga", 0.8333, 0.5, 0.1655], ["Ga", 0.0, 0.8333, 0.1655], ["Ga", 1.0, 0.3333, 0.1655], ["N", 0.0, 0.5, 0.1791], ["N", 0.1667, 0.8333, 0.1791], ["N", 0.0, 0.0, 0.1791], ["N", 0.1667, 0.3333, 0.1791], ["N", 0.3333, 0.6667, 0.1791], ["N", 0.3333, 0.1667, 0.1791], ["N", 0.5, 0.5, 0.1791], ["N", 0.6667, 0.8333, 0.1791], ["N", 0.5, 0.0, 0.1791], ["N", 0.6667, 0.3333, 0.1791], ["N", 0.8333, 0.6667, 0.1791], ["N", 0.8333, 0.1667, 0.1791], ["Ga", 0.0, 0.5, 0.2207], ["Ga", 0.1667, 0.8333, 0.2207], ["Ga", 0.0, 0.0, 0.2207], ["Ga", 0.1667, 0.3333, 0.2207], ["Ga", 0.3333, 0.6667, 0.2207], ["Ga", 0.3333, 0.1667, 0.2207], ["Ga", 0.5, 0.5, 0.2207], ["Ga", 0.6667, 0.8333, 0.2207], ["Ga", 0.5, 0.0, 0.2207], ["Ga", 0.6667, 0.3333, 0.2207], ["Ga", 0.8333, 0.6667, 0.2207], ["Ga", 0.8333, 0.1667, 0.2207], ["N", 0.1667, 0.6667, 0.2343], ["N", 0.3333, 1.0, 0.2343], ["N", 0.1667, 0.1667, 0.2343], ["N", 0.3333, 0.5, 0.2343], ["N", 0.5, 0.8333, 0.2343], ["N", 0.5, 0.3333, 0.2343], ["N", 0.6667, 0.6667, 0.2343], ["N", 0.8333, 1.0, 0.2343], ["N", 0.6667, 0.1667, 0.2343], ["N", 0.8333, 0.5, 0.2343], ["N", 0.0, 0.8333, 0.2343], ["N", 1.0, 0.3333, 0.2343], ["H", 0.3333, 1.0, 0.2559], ["H", 0.1667, 0.1667, 0.2559], ["H", 0.3333, 0.5, 0.2559], ["H", 0.5, 0.8333, 0.2559], ["H", 0.6667, 0.6667, 0.2559], ["H", 0.6667, 0.1667, 0.2559], ["H", 0.8333, 0.5, 0.2559], ["H", 0.0, 0.8333, 0.2559], ["H", 1.0, 0.3333, 0.2559], ["N", 0.7927, 0.6081, 0.7224], ["Si", 0.6997, 0.448, 0.7062], ["N", 0.729, 0.6761, 0.8755], ["Al", 0.9533, 0.2876, 0.9471], ["N", 0.354, 0.1664, 0.7469], ["N", 0.4903, 0.8249, 0.9131], ["Si", 0.805, 0.9492, 0.9509], ["Si", 0.2045, 0.3559, 0.6663], ["O", 0.9816, 0.652, 0.7886], ["N", 0.0519, 0.2253, 0.683], ["O", 0.4449, 0.5675, 0.8832], ["N", 0.6888, 0.0244, 0.8724], ["N", 0.7327, 0.0426, 0.8117], ["Si", 0.8221, 0.1714, 0.8896], ["N", 0.5263, 0.4237, 0.6991], ["N", 0.338, 0.6825, 0.6383], ["N", 0.669, 0.2974, 0.7233], ["O", 0.5496, 0.5847, 0.8261], ["N", 0.5214, 0.2286, 0.6623], ["Si", 0.4268, 0.0592, 0.6494], ["Si", 0.0106, 0.2456, 0.8528], ["Si", 0.5116, 0.3221, 0.9443], ["O", 0.4646, 0.8633, 0.8078], ["N", 0.8683, 0.7039, 0.9172], ["Si", 0.7127, 0.1812, 0.7094], ["O", 0.8362, 0.7497, 0.6309], ["N", 0.8636, 0.2534, 0.8563], ["O", 0.0633, 0.6541, 0.7352], ["N", 0.0099, 0.2233, 0.8932], ["N", 0.3106, 0.2968, 0.6517], ["Si", 0.387, 0.6779, 0.8918], ["O", 0.5411, 0.6268, 0.6667], ["Si", 0.9235, 0.8395, 0.6578], ["Al", 0.5135, 0.1471, 0.7426], ["N", 0.7847, 0.2201, 0.9213], ["N", 0.2899, 0.0514, 0.631], ["Si", 0.2144, 0.5675, 0.7091], ["N", 0.5365, 0.0063, 0.9581], ["O", 0.8208, 0.8495, 0.7404], ["N", 0.3904, 0.3386, 0.9655], ["N", 0.1326, 0.4126, 0.7357], ["O", 0.0897, 0.4237, 0.7965], ["N", 0.5494, 0.0248, 0.7183], ["Si", 0.5903, 0.2668, 0.8662], ["N", 0.6395, 0.3001, 0.9602], ["N", 0.5725, 0.1157, 0.7779], ["Si", 0.1135, 0.5018, 0.8272], ["Si", 0.8777, 0.5297, 0.8094], ["Al", 0.1936, 0.5488, 0.9454], ["Si", 0.027, 0.2374, 0.7198], ["Si", 0.1699, 0.4025, 0.89], ["N", 0.7557, 0.5694, 0.8208], ["Si", 0.7158, 0.1246, 0.8406], ["O", 0.2434, 0.6553, 0.8243], ["N", 0.6299, 0.8362, 0.6309], ["Si", 0.7112, 0.6766, 0.8392], ["O", 0.7324, 0.1982, 0.6747], ["Si", 0.4392, 0.4206, 0.8931], ["O", 0.8619, 0.9247, 0.6773], ["Si", 0.4222, 0.8924, 0.6948], ["Si", 0.2122, 0.1118, 0.6541], ["O", 0.7891, 0.8399, 0.8299], ["O", 0.2113, 0.0166, 0.898], ["Si", 0.8416, 0.8193, 0.896], ["N", 0.135, 0.8679, 0.9537], ["N", 0.8638, 0.1131, 0.9637], ["Si", 0.4919, 0.8365, 0.9486], ["Si", 0.4206, 0.2844, 0.6783], ["N", 0.2452, 0.1012, 0.8056], ["Si", 0.2174, 0.0242, 0.936], ["Si", 0.3427, 0.225, 0.7808], ["O", 0.0071, 0.4706, 0.9578], ["N", 0.1525, 0.3629, 0.9566], ["O", 0.971, 0.9503, 0.8818], ["N", 0.5877, 0.8587, 0.7622], ["Al", 0.5608, 0.8468, 0.7231], ["N", 0.9865, 0.7473, 0.6748], ["Si", 0.7135, 0.6797, 0.7396], ["Si", 0.4768, 0.5488, 0.6968], ["O", 0.7843, 0.3801, 0.7936], ["N", 0.9579, 0.0193, 0.7863], ["N", 0.5705, 0.4589, 0.9188], ["Si", 0.2126, 0.0906, 0.7238], ["Si", 0.3264, 0.7295, 0.7955], ["O", 0.8538, 0.1802, 0.722], ["Si", 0.7293, 0.552, 0.899], ["N", 0.5186, 0.3358, 0.7936], ["N", 0.0411, 0.0239, 0.642], ["Si", 0.9673, 0.5864, 0.6656], ["N", 0.0677, 0.8797, 0.7556], ["Si", 0.6461, 0.1647, 0.9441], ["O", 0.8977, 0.8795, 0.9641], ["Si", 0.2401, 0.2874, 0.943], ["Si", 0.6987, 0.3077, 0.655], ["Si", 0.5001, 0.7369, 0.6529], ["O", 0.7911, 0.9088, 0.9175], ["N", 0.5583, 0.8797, 0.6777], ["N", 0.4435, 0.2824, 0.8743], ["N", 0.2701, 0.1334, 0.6898], ["Si", 0.5117, 0.6785, 0.7632], ["O", 0.9761, 0.5157, 0.8337], ["Si", 0.3804, 0.1305, 0.8948], ["Si", 0.5915, 0.9747, 0.7871], ["N", 0.1278, 0.1112, 0.9395], ["Al", 0.0884, 0.1038, 0.8998], ["N", 0.7925, 0.4623, 0.674], ["N", 0.0685, 0.1141, 0.7338], ["O", 0.641, 0.8377, 0.9629], ["N", 0.1035, 0.5611, 0.6819], ["Al", 0.9908, 0.735, 0.7137], ["N", 0.1239, 0.9113, 0.7252], ["O", 0.341, 0.9405, 0.6739], ["N", 0.542, 0.032, 0.632], ["N", 0.15, 0.411, 0.8537], ["N", 0.6234, 0.6161, 0.7718], ["N", 0.3943, 0.1553, 0.9312], ["N", 0.149, 0.404, 0.6372], ["Si", 0.6017, 0.5126, 0.8007], ["N", 0.5008, 0.0884, 0.8848], ["N", 0.0105, 0.1252, 0.8324], ["N", 0.6184, 0.2076, 0.8349], ["N", 0.5563, 0.6687, 0.7252], ["N", 0.2224, 0.5594, 0.9062], ["Si", 0.1191, 0.1422, 0.8023], ["N", 0.8306, 0.103, 0.6385], ["O", 0.4107, 0.7924, 0.8663], ["N", 0.346, 0.6975, 0.9618], ["Si", 0.953, 0.7674, 0.9489], ["Si", 0.8581, 0.9934, 0.8149], ["N", 0.2683, 0.3287, 0.9054], ["O", 0.7205, 0.4152, 0.881], ["Si", 0.9391, 0.084, 0.6612], ["Si", 0.1982, 0.4296, 0.7708], ["N", 0.3453, 0.6019, 0.7758], ["Si", 0.0938, 0.7416, 0.7643], ["O", 0.8924, 0.6371, 0.9696], ["N", 0.3001, 0.4844, 0.6916], ["Si", 0.1669, 0.5622, 0.6473], ["Si", 0.52, 0.938, 0.8841], ["O", 0.2472, 0.7895, 0.7765], ["N", 0.3513, 0.7417, 0.7141], ["Si", 0.6212, 0.2575, 0.7991], ["Si", 0.6566, 0.9865, 0.6467], ["N", 0.2298, 0.2997, 0.7826], ["Si", 0.9707, 0.9639, 0.754], ["N", 0.0325, 0.5821, 0.6329]]}, "structure_after_r2scan": {"lattice_angstrom": [[9.567, 5.524, 0.0], [-9.567, 5.524, 0.0], [0.0, 0.0, 47.075]], "sites_fractional": [["Ga", 0.0005, 0.511, 0.5961], ["Ga", 0.1792, 0.8425, 0.5929], ["Ga", 0.0086, 0.0066, 0.5982], ["Ga", 0.1699, 0.3506, 0.5998], ["Ga", 0.3447, 0.6798, 0.5971], ["Ga", 0.3338, 0.1603, 0.5962], ["Ga", 0.5025, 0.4974, 0.5905], ["Ga", 0.6699, 0.8343, 0.5943], ["Ga", 0.5119, 0.0052, 0.5928], ["Ga", 0.6842, 0.332, 0.6017], ["Ga", 0.8395, 0.6771, 0.5963], ["Ga", 0.8415, 0.1644, 0.5989], ["N", 0.1752, 0.6729, 0.5817], ["N", 0.344, 0.0036, 0.5794], ["N", 0.1724, 0.1786, 0.5847], ["N", 0.3391, 0.5065, 0.5831], ["N", 0.5038, 0.8362, 0.5797], ["N", 0.5068, 0.3296, 0.5853], ["N", 0.6686, 0.6657, 0.5816], ["N", 0.8427, 0.0001, 0.5824], ["N", 0.6824, 0.1735, 0.5819], ["N", 0.8322, 0.5067, 0.5831], ["N", 0.0112, 0.8425, 0.5829], ["N", 0.0002, 0.339, 0.5836], ["Ga", 0.1681, 0.6672, 0.5407], ["Ga", 0.3349, 0.0001, 0.5393], ["Ga", 0.1668, 0.1689, 0.5423], ["Ga", 0.332, 0.5006, 0.5411], ["Ga", 0.4994, 0.8332, 0.5399], ["Ga", 0.5017, 0.3307, 0.5417], ["Ga", 0.6678, 0.6678, 0.5402], ["Ga", 0.835, 0.0012, 0.5413], ["Ga", 0.6703, 0.1687, 0.5412], ["Ga", 0.8323, 0.5001, 0.5417], ["Ga", 0.0014, 0.8352, 0.541], ["Ga", 0.9989, 0.333, 0.5421], ["N", 0.0, 0.5, 0.5273], ["N", 0.1667, 0.8333, 0.5273], ["N", 0.0, 0.0, 0.5273], ["N", 0.1667, 0.3333, 0.5273], ["N", 0.3333, 0.6667, 0.5273], ["N", 0.3333, 0.1667, 0.5273], ["N", 0.5, 0.5, 0.5273], ["N", 0.6667, 0.8333, 0.5273], ["N", 0.5, 0.0, 0.5273], ["N", 0.6667, 0.3333, 0.5273], ["N", 0.8333, 0.6667, 0.5273], ["N", 0.8333, 0.1667, 0.5273], ["Ga", 0.0, 0.5, 0.4857], ["Ga", 0.1667, 0.8333, 0.4857], ["Ga", 0.0, 0.0, 0.4857], ["Ga", 0.1667, 0.3333, 0.4857], ["Ga", 0.3333, 0.6667, 0.4857], ["Ga", 0.3333, 0.1667, 0.4857], ["Ga", 0.5, 0.5, 0.4857], ["Ga", 0.6667, 0.8333, 0.4857], ["Ga", 0.5, 0.0, 0.4857], ["Ga", 0.6667, 0.3333, 0.4857], ["Ga", 0.8333, 0.6667, 0.4857], ["Ga", 0.8333, 0.1667, 0.4857], ["N", 0.1667, 0.6667, 0.4721], ["N", 0.3333, 1.0, 0.4721], ["N", 0.1667, 0.1667, 0.4721], ["N", 0.3333, 0.5, 0.4721], ["N", 0.5, 0.8333, 0.4721], ["N", 0.5, 0.3333, 0.4721], ["N", 0.6667, 0.6667, 0.4721], ["N", 0.8333, 1.0, 0.4721], ["N", 0.6667, 0.1667, 0.4721], ["N", 0.8333, 0.5, 0.4721], ["N", 0.0, 0.8333, 0.4721], ["N", 1.0, 0.3333, 0.4721], ["Ga", 0.1667, 0.6667, 0.4305], ["Ga", 0.3333, 1.0, 0.4305], ["Ga", 0.1667, 0.1667, 0.4305], ["Ga", 0.3333, 0.5, 0.4305], ["Ga", 0.5, 0.8333, 0.4305], ["Ga", 0.5, 0.3333, 0.4305], ["Ga", 0.6667, 0.6667, 0.4305], ["Ga", 0.8333, 1.0, 0.4305], ["Ga", 0.6667, 0.1667, 0.4305], ["Ga", 0.8333, 0.5, 0.4305], ["Ga", 0.0, 0.8333, 0.4305], ["Ga", 1.0, 0.3333, 0.4305], ["N", 0.0, 0.5, 0.4169], ["N", 0.1667, 0.8333, 0.4169], ["N", 0.0, 0.0, 0.4169], ["N", 0.1667, 0.3333, 0.4169], ["N", 0.3333, 0.6667, 0.4169], ["N", 0.3333, 0.1667, 0.4169], ["N", 0.5, 0.5, 0.4169], ["N", 0.6667, 0.8333, 0.4169], ["N", 0.5, 0.0, 0.4169], ["N", 0.6667, 0.3333, 0.4169], ["N", 0.8333, 0.6667, 0.4169], ["N", 0.8333, 0.1667, 0.4169], ["Ga", 0.0, 0.5, 0.3753], ["Ga", 0.1667, 0.8333, 0.3753], ["Ga", 0.0, 0.0, 0.3753], ["Ga", 0.1667, 0.3333, 0.3753], ["Ga", 0.3333, 0.6667, 0.3753], ["Ga", 0.3333, 0.1667, 0.3753], ["Ga", 0.5, 0.5, 0.3753], ["Ga", 0.6667, 0.8333, 0.3753], ["Ga", 0.5, 0.0, 0.3753], ["Ga", 0.6667, 0.3333, 0.3753], ["Ga", 0.8333, 0.6667, 0.3753], ["Ga", 0.8333, 0.1667, 0.3753], ["N", 0.1667, 0.6667, 0.3617], ["N", 0.3333, 1.0, 0.3617], ["N", 0.1667, 0.1667, 0.3617], ["N", 0.3333, 0.5, 0.3617], ["N", 0.5, 0.8333, 0.3617], ["N", 0.5, 0.3333, 0.3617], ["N", 0.6667, 0.6667, 0.3617], ["N", 0.8333, 1.0, 0.3617], ["N", 0.6667, 0.1667, 0.3617], ["N", 0.8333, 0.5, 0.3617], ["N", 0.0, 0.8333, 0.3617], ["N", 1.0, 0.3333, 0.3617], ["H", 0.3333, 1.0, 0.3401], ["H", 0.1667, 0.1667, 0.3401], ["H", 0.3333, 0.5, 0.3401], ["H", 0.5, 0.8333, 0.3401], ["H", 0.6667, 0.6667, 0.3401], ["H", 0.6667, 0.1667, 0.3401], ["H", 0.8333, 0.5, 0.3401], ["H", 0.0, 0.8333, 0.3401], ["H", 1.0, 0.3333, 0.3401], ["Ga", 0.9889, 0.4985, 0.9976], ["Ga", 0.1606, 0.837, 0.9956], ["Ga", 0.989, 0.9898, 0.0014], ["Ga", 0.155, 0.3363, 0.9984], ["Ga", 0.3289, 0.67, 0.0011], ["Ga", 0.332, 0.1792, 0.0], ["Ga", 0.4798, 0.4814, 0.9994], ["Ga", 0.6532, 0.8228, 0.0041], ["Ga", 0.4997, 0.0033, 0.9992], ["Ga", 0.6626, 0.3271, 0.0008], ["Ga", 0.8299, 0.6583, 0.004], ["Ga", 0.83, 0.1516, 0.0014], ["N", 0.1565, 0.6676, 0.0115], ["N", 0.3295, 0.0042, 0.0102], ["N", 0.1564, 0.1657, 0.0114], ["N", 0.3246, 0.4978, 0.0135], ["N", 0.4939, 0.8354, 0.0151], ["N", 0.5, 0.3312, 0.0156], ["N", 0.6543, 0.6533, 0.0118], ["N", 0.8242, 0.9851, 0.016], ["N", 0.6669, 0.1625, 0.0137], ["N", 0.826, 0.4889, 0.0152], ["N", 0.9991, 0.8319, 0.0148], ["N", 0.9902, 0.3306, 0.0131], ["Ga", 0.164, 0.667, 0.0541], ["Ga", 0.3324, 0.9999, 0.054], ["Ga", 0.1653, 0.1671, 0.0547], ["Ga", 0.3322, 0.4996, 0.0551], ["Ga", 0.4986, 0.8341, 0.0561], ["Ga", 0.5009, 0.3334, 0.0562], ["Ga", 0.6645, 0.664, 0.0553], ["Ga", 0.8329, 0.9989, 0.0567], ["Ga", 0.6668, 0.1663, 0.0552], ["Ga", 0.8331, 0.4972, 0.0559], ["Ga", 0.0016, 0.834, 0.0557], ["Ga", 0.9992, 0.3338, 0.0547], ["N", 0.0, 0.5, 0.0688], ["N", 0.1667, 0.8333, 0.0688], ["N", 0.0, 0.0, 0.0688], ["N", 0.1667, 0.3333, 0.0688], ["N", 0.3333, 0.6667, 0.0688], ["N", 0.3333, 0.1667, 0.0688], ["N", 0.5, 0.5, 0.0688], ["N", 0.6667, 0.8333, 0.0688], ["N", 0.5, 0.0, 0.0688], ["N", 0.6667, 0.3333, 0.0688], ["N", 0.8333, 0.6667, 0.0688], ["N", 0.8333, 0.1667, 0.0688], ["Ga", 0.0, 0.5, 0.1103], ["Ga", 0.1667, 0.8333, 0.1103], ["Ga", 0.0, 0.0, 0.1103], ["Ga", 0.1667, 0.3333, 0.1103], ["Ga", 0.3333, 0.6667, 0.1103], ["Ga", 0.3333, 0.1667, 0.1103], ["Ga", 0.5, 0.5, 0.1103], ["Ga", 0.6667, 0.8333, 0.1103], ["Ga", 0.5, 0.0, 0.1103], ["Ga", 0.6667, 0.3333, 0.1103], ["Ga", 0.8333, 0.6667, 0.1103], ["Ga", 0.8333, 0.1667, 0.1103], ["N", 0.1667, 0.6667, 0.1239], ["N", 0.3333, 1.0, 0.1239], ["N", 0.1667, 0.1667, 0.1239], ["N", 0.3333, 0.5, 0.1239], ["N", 0.5, 0.8333, 0.1239], ["N", 0.5, 0.3333, 0.1239], ["N", 0.6667, 0.6667, 0.1239], ["N", 0.8333, 1.0, 0.1239], ["N", 0.6667, 0.1667, 0.1239], ["N", 0.8333, 0.5, 0.1239], ["N", 0.0, 0.8333, 0.1239], ["N", 1.0, 0.3333, 0.1239], ["Ga", 0.1667, 0.6667, 0.1655], ["Ga", 0.3333, 1.0, 0.1655], ["Ga", 0.1667, 0.1667, 0.1655], ["Ga", 0.3333, 0.5, 0.1655], ["Ga", 0.5, 0.8333, 0.1655], ["Ga", 0.5, 0.3333, 0.1655], ["Ga", 0.6667, 0.6667, 0.1655], ["Ga", 0.8333, 1.0, 0.1655], ["Ga", 0.6667, 0.1667, 0.1655], ["Ga", 0.8333, 0.5, 0.1655], ["Ga", 0.0, 0.8333, 0.1655], ["Ga", 1.0, 0.3333, 0.1655], ["N", 0.0, 0.5, 0.1791], ["N", 0.1667, 0.8333, 0.1791], ["N", 0.0, 0.0, 0.1791], ["N", 0.1667, 0.3333, 0.1791], ["N", 0.3333, 0.6667, 0.1791], ["N", 0.3333, 0.1667, 0.1791], ["N", 0.5, 0.5, 0.1791], ["N", 0.6667, 0.8333, 0.1791], ["N", 0.5, 0.0, 0.1791], ["N", 0.6667, 0.3333, 0.1791], ["N", 0.8333, 0.6667, 0.1791], ["N", 0.8333, 0.1667, 0.1791], ["Ga", 0.0, 0.5, 0.2207], ["Ga", 0.1667, 0.8333, 0.2207], ["Ga", 0.0, 0.0, 0.2207], ["Ga", 0.1667, 0.3333, 0.2207], ["Ga", 0.3333, 0.6667, 0.2207], ["Ga", 0.3333, 0.1667, 0.2207], ["Ga", 0.5, 0.5, 0.2207], ["Ga", 0.6667, 0.8333, 0.2207], ["Ga", 0.5, 0.0, 0.2207], ["Ga", 0.6667, 0.3333, 0.2207], ["Ga", 0.8333, 0.6667, 0.2207], ["Ga", 0.8333, 0.1667, 0.2207], ["N", 0.1667, 0.6667, 0.2343], ["N", 0.3333, 1.0, 0.2343], ["N", 0.1667, 0.1667, 0.2343], ["N", 0.3333, 0.5, 0.2343], ["N", 0.5, 0.8333, 0.2343], ["N", 0.5, 0.3333, 0.2343], ["N", 0.6667, 0.6667, 0.2343], ["N", 0.8333, 1.0, 0.2343], ["N", 0.6667, 0.1667, 0.2343], ["N", 0.8333, 0.5, 0.2343], ["N", 0.0, 0.8333, 0.2343], ["N", 1.0, 0.3333, 0.2343], ["H", 0.3333, 1.0, 0.2559], ["H", 0.1667, 0.1667, 0.2559], ["H", 0.3333, 0.5, 0.2559], ["H", 0.5, 0.8333, 0.2559], ["H", 0.6667, 0.6667, 0.2559], ["H", 0.6667, 0.1667, 0.2559], ["H", 0.8333, 0.5, 0.2559], ["H", 0.0, 0.8333, 0.2559], ["H", 1.0, 0.3333, 0.2559], ["N", 0.7853, 0.6088, 0.7224], ["Si", 0.6934, 0.4484, 0.7062], ["N", 0.7252, 0.6781, 0.8753], ["Al", 0.9503, 0.2871, 0.9457], ["N", 0.3489, 0.1693, 0.7468], ["N", 0.4859, 0.8263, 0.9131], ["Si", 0.8028, 0.9502, 0.9503], ["Si", 0.1995, 0.3558, 0.6664], ["O", 0.9742, 0.6541, 0.789], ["N", 0.0467, 0.2256, 0.6831], ["O", 0.4413, 0.5701, 0.8832], ["N", 0.6834, 0.026, 0.8725], ["N", 0.7272, 0.0448, 0.8114], ["Si", 0.8176, 0.1725, 0.8893], ["N", 0.5211, 0.4247, 0.6991], ["N", 0.3341, 0.6831, 0.6381], ["N", 0.6622, 0.2974, 0.7232], ["O", 0.5423, 0.5847, 0.8263], ["N", 0.5155, 0.2284, 0.6626], ["Si", 0.4213, 0.0591, 0.6496], ["Si", 0.0061, 0.2491, 0.8524], ["Si", 0.5096, 0.3255, 0.9439], ["O", 0.4577, 0.8652, 0.8077], ["N", 0.8655, 0.706, 0.9168], ["Si", 0.7062, 0.1809, 0.7097], ["O", 0.8337, 0.7494, 0.631], ["N", 0.8586, 0.254, 0.8563], ["O", 0.0517, 0.6501, 0.7356], ["N", 0.0059, 0.2269, 0.8939], ["N", 0.3063, 0.297, 0.6517], ["Si", 0.3826, 0.6794, 0.8918], ["O", 0.5358, 0.6278, 0.6669], ["Si", 0.919, 0.8392, 0.658], ["Al", 0.5074, 0.1488, 0.7425], ["N", 0.7791, 0.2192, 0.9213], ["N", 0.2843, 0.0501, 0.6309], ["Si", 0.2089, 0.567, 0.7093], ["N", 0.5336, 0.0069, 0.9582], ["O", 0.8141, 0.8495, 0.7405], ["N", 0.3883, 0.3406, 0.9652], ["N", 0.1269, 0.412, 0.7359], ["O", 0.0833, 0.4258, 0.7966], ["N", 0.5424, 0.0251, 0.7185], ["Si", 0.5884, 0.2714, 0.8658], ["N", 0.6345, 0.3003, 0.96], ["N", 0.5664, 0.1174, 0.7779], ["Si", 0.1075, 0.5052, 0.827], ["Si", 0.8709, 0.5308, 0.8096], ["Al", 0.1906, 0.5501, 0.9452], ["Si", 0.021, 0.2372, 0.7199], ["Si", 0.1655, 0.4042, 0.8897], ["N", 0.748, 0.5692, 0.821], ["Si", 0.7104, 0.1258, 0.8402], ["O", 0.2357, 0.6591, 0.8244], ["N", 0.6258, 0.8384, 0.6312], ["Si", 0.7043, 0.6775, 0.8389], ["O", 0.7247, 0.1958, 0.675], ["Si", 0.4359, 0.4231, 0.8928], ["O", 0.8576, 0.9249, 0.6774], ["Si", 0.4152, 0.8922, 0.6953], ["Si", 0.2074, 0.112, 0.6541], ["O", 0.7814, 0.8413, 0.8301], ["O", 0.2086, 0.02, 0.898], ["Si", 0.8381, 0.8212, 0.8955], ["N", 0.1341, 0.8701, 0.9532], ["N", 0.8642, 0.114, 0.9631], ["Si", 0.4889, 0.8376, 0.9485], ["Si", 0.4155, 0.2846, 0.6785], ["N", 0.2376, 0.0981, 0.8048], ["Si", 0.2167, 0.0275, 0.9356], ["Si", 0.336, 0.2251, 0.7808], ["O", 0.0037, 0.4699, 0.9574], ["N", 0.151, 0.3649, 0.9564], ["O", 0.9682, 0.9534, 0.8819], ["N", 0.5808, 0.8603, 0.7621], ["Al", 0.5561, 0.849, 0.723], ["N", 0.9811, 0.7472, 0.6754], ["Si", 0.7063, 0.68, 0.7397], ["Si", 0.4711, 0.5491, 0.6969], ["O", 0.7783, 0.3819, 0.7935], ["N", 0.9516, 0.0185, 0.7864], ["N", 0.5673, 0.4619, 0.9185], ["Si", 0.2071, 0.0916, 0.7238], ["Si", 0.3196, 0.7311, 0.7954], ["O", 0.8478, 0.1798, 0.722], ["Si", 0.7264, 0.5551, 0.8988], ["N", 0.5115, 0.3365, 0.7937], ["N", 0.0362, 0.024, 0.642], ["Si", 0.9626, 0.5862, 0.666], ["N", 0.0604, 0.8786, 0.7549], ["Si", 0.6379, 0.1645, 0.9431], ["O", 0.8951, 0.8795, 0.9635], ["Si", 0.2381, 0.2897, 0.9426], ["Si", 0.6931, 0.3064, 0.6553], ["Si", 0.4958, 0.7386, 0.6532], ["O", 0.7861, 0.9087, 0.9172], ["N", 0.5528, 0.8805, 0.678], ["N", 0.4416, 0.286, 0.874], ["N", 0.2641, 0.1328, 0.6898], ["Si", 0.5051, 0.6803, 0.7632], ["O", 0.9686, 0.5156, 0.834], ["Si", 0.3777, 0.133, 0.8941], ["Si", 0.5842, 0.9758, 0.7869], ["N", 0.1268, 0.1137, 0.9394], ["Al", 0.0843, 0.1062, 0.8997], ["N", 0.787, 0.4619, 0.6741], ["N", 0.062, 0.1133, 0.7336], ["O", 0.639, 0.8396, 0.9628], ["N", 0.0984, 0.5605, 0.6819], ["Al", 0.983, 0.7351, 0.7143], ["N", 0.1217, 0.9119, 0.7256], ["O", 0.336, 0.9401, 0.674], ["N", 0.5375, 0.0333, 0.6321], ["N", 0.1451, 0.4141, 0.8537], ["N", 0.6158, 0.6165, 0.7719], ["N", 0.3941, 0.1591, 0.9305], ["N", 0.1452, 0.4048, 0.6372], ["Si", 0.5941, 0.5131, 0.8006], ["N", 0.4964, 0.0888, 0.8848], ["N", 0.005, 0.1281, 0.8321], ["N", 0.6145, 0.2101, 0.8349], ["N", 0.5494, 0.6698, 0.7253], ["N", 0.219, 0.5605, 0.9062], ["Si", 0.1132, 0.1413, 0.8022], ["N", 0.8268, 0.1036, 0.6387], ["O", 0.4054, 0.7932, 0.8664], ["N", 0.3442, 0.6976, 0.9617], ["Si", 0.9518, 0.7689, 0.9483], ["Si", 0.8517, 0.9945, 0.8148], ["N", 0.2648, 0.3302, 0.905], ["O", 0.7187, 0.4185, 0.8811], ["Si", 0.9348, 0.0842, 0.6614], ["Si", 0.192, 0.4299, 0.771], ["N", 0.3387, 0.6029, 0.7761], ["Si", 0.0849, 0.74, 0.7645], ["O", 0.8917, 0.6391, 0.9692], ["N", 0.2945, 0.4842, 0.6918], ["Si", 0.1628, 0.5629, 0.6476], ["Si", 0.5151, 0.9389, 0.8839], ["O", 0.2394, 0.789, 0.7761], ["N", 0.344, 0.7415, 0.7142], ["Si", 0.6152, 0.2593, 0.7988], ["Si", 0.652, 0.9886, 0.6472], ["N", 0.2232, 0.3001, 0.783], ["Si", 0.964, 0.9647, 0.7538], ["N", 0.0288, 0.5838, 0.633]]}, "definitions": "The barrier for holes is the channel's valence edge less the insulator's, and that for electrons is the insulator's conduction edge less the channel's. By our own rule, the glass's valence edge passes over one filled level for every 20 anions, which in oxides usually puts it 0.2 to 0.7 eV under the highest, and with nitrogen can put it further. Its conduction edge passes over up to as many empty levels that are spread over fewer than ten atoms.", "run_times": ["r²SCAN and HSE06 on the channel's crystal (4 atoms): 11 s on 16 vCPUs (Intel Xeon).", "melt, quench and vibrations of the glass with PET-MAD, 6 runs (127 atoms): 2,326 to 2,972 s each on 4 vCPUs (AMD EPYC).", "r²SCAN relaxation of the glass in the DFT code, 6 runs (127 atoms): 97 to 188 s each on 16 vCPUs (AMD EPYC, Intel Xeon).", "levels of the glass in the DFT code, once with HSE06 and twice with dielectric-dependent PBE0, 6 runs (127 atoms): 137 to 743 s each on 16 vCPUs (AMD EPYC, Intel Xeon).", "melt and quench of the insulator on the channel with PET-MAD, 10 runs (314 atoms): 1,447 to 2,770 s each on 16 vCPUs (AMD EPYC).", "r²SCAN relaxation of the stack in the DFT code, 10 runs (404 atoms): 305 to 1,534 s each on 16 vCPUs (AMD EPYC, Intel Xeon)."]}